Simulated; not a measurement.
{"formula": "DyHoMgS4", "space_group": "Imma", "property": "band gap", "method": {"name": "HSE06, without phonons or spin–orbit coupling", "program": "our DFT code", "known_error": "In our tests on six semiconductors with 4f electrons in the core, HSE06's gap was narrower than the measured one, mostly an edge of absorption, by 0.35 eV on average and by up to 0.6."}, "notes": ["Real 4f levels can lie within the gap, and absorb light below it.", "The remaining notes are on the crystal's structure and ground state.", "Dy and Ho are calculated as trivalent, with their 4f electrons held in the core, so those moments and levels are left out. Their PAW files are pslibrary's, regenerated with an added f projector that was set by agreement with VASP."], "values": {"band_gap_eV": 2.73, "gap_type": "direct", "valence_top_at": "Γ", "conduction_bottom_at": "Γ", "least_direct_gap_eV": 2.73}, "structure": {"cell": {"a": 7.849, "b": 7.858, "c": 11.107}, "sites": [["Dy", "4a", 0, 0, 0], ["Ho", "4c", 0.25, 0.25, 0.25], ["Mg", "4e", 0, 0.25, 0.625], ["S", "8h", 0, 0.0101, 0.2459], ["S", "8i", 0.2415, 0.25, 0.0052]], "relaxed_in": "r²SCAN", "starting_structure": "a calculated one from the Alexandria database"}, "ground_state": {"method": "r²SCAN", "program": "our DFT code", "energy_above_hull_meV_per_atom": 8, "band_gap_eV": 2.24, "magnetic_order_without_4f_moments": "none"}, "run_times": {"this_property": ["Our DFT code, HSE06 single point with band energies (14 atoms, 3×3×3 k-mesh, bands at 4 k-points): 54 s on 16 vCPUs (AMD EPYC)."]}}